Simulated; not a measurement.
{"formula": "BaGdAuS3", "space_group": "Cmcm", "property": "Mössbauer parameters", "of": {"nucleus": "197Au"}, "method": {"name": "r²SCAN", "program": "dft", "known_error": "Those of linear gold(I) were 11 to 38% too small, and those of square-planar gold(III) up to 1.9 mm/s off, most of all where the measured one is near zero. These runs use the DFT code's usual PAW data, as the ground state did."}, "notes": ["The hyperfine field rests on the calculated magnetic order, leaves out its orbital and dipolar parts, which can be as large, and isn't given as a value. It has hardly been tested at this nucleus, and may be several times off.", "Spin–orbit coupling is left out, which can move the gradients at and beside Gd and Au. In our tests it moved some heavy elements' by next to nothing, and Bi's in Bi₂Se₃ by over half.", "The gradients are those of the magnetic state, whose order, uneven filling of the orbitals or slight distortion can give a site a gradient or an asymmetry that the structure's symmetry forbids.", "The remaining notes are on the crystal's structure and ground state.", "The gap in r²SCAN is typically 20 to 30% too narrow, by our tests.", "r²SCAN can choose the wrong magnetic order, or give one to a crystal that really has none."], "structure": {"cell": {"a": 4.125, "b": 13.744, "c": 10.401}, "sites": [["Ba", "4c", 0, 0.2537, 0.25], ["Gd", "4a", 0, 0, 0], ["Au", "4c", 0, 0.5381, 0.25], ["S", "4c", 0, 0.9239, 0.25], ["S", "8f", 0, 0.3642, 0.5511]], "relaxed_in": "r²SCAN", "starting_structure": "a calculated one from the Alexandria database"}, "values": {"sites": {"Au": {"isomer_shift_mm_per_s": null, "quadrupole_splitting_mm_per_s": -1.55, "Vzz_1e21_V_per_m2": -13.5, "asymmetry": 0.74, "Vzz_axis": "along c", "contact_hyperfine_field_T": null}}}, "ground_state": {"method": "r²SCAN", "program": "dft", "energy_above_hull_meV_per_atom": 59, "magnetic_order": "antiferromagnetic"}, "notes_on_the_results": {"notes": ["The parameters are for atoms at rest. Velocities are for the γ ray of 77.3 keV. The splitting has the sign of eQVzz, for the ground level's tabulated quadrupole moment Q of +547 mb (Stone, IAEA, INDC(NDS)-0833, 2021).", "At Au the isomer shift comes out as −1.23 mm/s.", "At Au the calculation gives a contact hyperfine field of zero.", "By Löwdin's projections in the DFT code, Au's d orbitals hold 9.69 electrons, and dxy + dx²−y² − (dxz + dyz)/2 − dz² is +0.03, with z along the axis of Vzz. These counts move charge from anions to cations, so they compare only between sites with like neighbours, and to about 0.03 electron. A positive imbalance makes Vzz more positive, but uneven p orbitals, which aren't counted, often outweigh it.", "The isomer shift is against a source in Pt, from the density at the nucleus by a straight line that is fitted to the measured shifts of 12 sites. It misses those by nearly a fifth of their range, so the shift isn't given as a value."]}, "run_times": {"this_property": ["r²SCAN single point with electric field gradients (24 atoms, 72 k-points, spin-polarised): 3.0 min on 16 vCPUs (Intel Xeon).", "r²SCAN single point (24 atoms, 72 k-points, spin-polarised): 83 s on 16 vCPUs (Intel Xeon).", "Together these used 70 vCPU-minutes."]}}